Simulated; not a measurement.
{"material": "amorphous SiO₂/largely crystalline HfO₂ with an oxide layer of 75% Te and 25% Zr", "family": "dipole layers between amorphous silica and largely crystalline hafnia", "design": {"dopant": "Te", "codopant": "Zr", "share": 25}, "added_cations_1e14_per_cm2": {"Te": 5.44, "Zr": 1.81}, "method": "Learned potentials made this structure. NEP89 quenched the two films, and PET-MAD relaxed them, and then, with every mass set to 25 u, melted the middle of the stack at 5000 K, held it at 3200 K for 4.5 ps, cooled it to 1400 K in 9 ps and then to 100 K, and relaxed it. r²SCAN at 500 eV (PAW, Γ point, dipole correction) then relaxed it for up to 12 steps, towards 0.12 eV/Å. Atoms tagged 0 stayed where the potentials put them, and those tagged 2 moved as one body. The undoped stacks' and crystalline oxides' values were calculated beforehand in the DFT code, with the same PAW files. A threshold shift is the vacuum step of a blank, which is the same stack with a layer of HfO₂, less this stack's.", "check_against_measurements": "This method missed its check: for six elements, differences between mean shifts were 0.32 V off, where 0.25 was allowed and predicting no change gives 0.44. That supports a large change's direction, and not its size. The other quantities are unchecked. No measured shift was compared for Te. No measured shift was compared for Zr.", "limits": "There is no silicon channel, gate metal or fixed charge, and the layer was put at the interface by hand. The potentials have no explicit long-range electrostatics. PET-MAD's energies favour large dipoles more than r²SCAN's do, so it probably exaggerates differences between layers. The slab's free faces can set its gap. The melt's height is fixed by an assumed volume for each oxide, which the added thickness mostly repeats.", "note": "This is one small glass. Its step scatters from glass to glass by 0.6 to 1.2 V, depending on the layer, so only the mean of many is a prediction. A state's shares are as the DFT code divides it among the atoms, and another division would give other shares.", "zero_of_the_shifts": "The blank only adds HfO₂ to HfO₂, which should shift nothing, yet its vacuum step lies 0.26 ± 0.05 V from that of the stack with no layer, for an unknown cause. So the zero of these shifts is unsure by about that much, and those from the blank were mostly more negative than the measured ones.", "threshold_shift_of_all_cells_V": {"mean": -0.697, "standard_error": 0.067, "cells": 126, "mean_from_the_stack_with_no_layer": -0.439}, "r2SCAN": {"vacuum_step_hafnia_less_silica_eV": -0.939, "slab_gap_eV": 2.893, "highest_filled_state_shares": {"O": 0.92, "Si": 0.0, "Hf": 0.05, "Te": 0.03, "Zr": 0.0}, "lowest_empty_state_shares": {"O": 0.44, "Si": 0.05, "Hf": 0.0, "Te": 0.48, "Zr": 0.02}, "threshold_shift_V": -0.645, "largest_force_left_eV_per_angstrom": 0.069, "dopants": {"Te": {"effective_coordination_number": 3.72, "oxygen_bond_angstrom": 1.968, "share_of_its_oxygens_on_Si": 0.5, "share_of_its_oxygens_on_Hf": 0.27}, "Zr": {"effective_coordination_number": 4.76, "oxygen_bond_angstrom": 2.039, "share_of_its_oxygens_on_Si": 0.1, "share_of_its_oxygens_on_Hf": 0.7}}, "Si_O_Si_bridges": 42, "oxygens_on_one_Si": 12, "O_O_bonds": 0}, "structure_from_the_learned_potentials": {"cell_angstrom": [10.5, 10.5, 30.0], "elements": "O O Si O O O O Si O O O Si O O O Si O Si Si O O O O O O O Si O Si Si O O O Si O O Si O Si O Si O O O O Si O O Si O Si O O O O Si O O Si O O Si Si O O Si Si O Si Si O O O Hf O Hf O Hf Hf Hf Hf Hf O O O O O Hf O O O O O O O Hf O Hf O Hf O Hf O O Hf O Hf O Hf O O O Hf O O O O Hf O O O O O Hf O Hf Hf O O O Hf O Hf O O O O Hf O Hf O O O O O O O Te Zr O O O O Zr O Te O Te Te O O O O O Te Te O O", "tags": "011101100111100111110100110110010101000001100110000011000111101100001101111222121222221211121211222122211122121111222122121211211211111122222121111111111111111111111111", "positions_angstrom": [[8.967, 6.445, 8.354], [0.482, 2.528, 17.356], [3.725, 1.317, 15.099], [5.133, 6.779, 9.859], [9.405, 0.626, 8.24], [4.48, 4.313, 16.599], [9.543, 5.636, 10.696], [9.169, 3.607, 6.485], [5.308, 5.463, 5.526], [6.952, 4.966, 10.754], [8.398, 6.328, 13.154], [6.395, 6.49, 10.837], [4.65, 8.862, 11.968], [7.286, 8.563, 8.118], [1.901, 3.538, 7.767], [1.652, 9.92, 13.902], [7.897, 0.5, 10.173], [2.046, 4.347, 9.186], [9.327, 10.434, 9.66], [2.934, 9.544, 9.975], [4.008, 9.13, 7.607], [3.646, 4.729, 9.318], [6.119, 5.39, 7.959], [0.86, 5.498, 9.028], [3.532, 1.788, 11.244], [8.276, 0.01, 12.653], [3.455, 10.267, 8.602], [7.511, 2.579, 11.964], [3.099, 9.04, 11.505], [6.698, 5.622, 6.407], [3.082, 10.198, 5.445], [10.296, 0.115, 10.961], [2.336, 0.606, 7.778], [9.741, 9.843, 12.307], [7.866, 4.524, 6.06], [2.282, 0.442, 15.035], [9.377, 0.523, 6.613], [7.292, 7.122, 6.052], [1.704, 3.716, 6.164], [3.676, 7.601, 5.311], [1.979, 0.696, 6.184], [0.119, 10.3, 13.583], [5.803, 6.596, 12.319], [3.804, 6.419, 7.491], [4.608, 0.813, 9.125], [6.375, 3.591, 11.328], [5.818, 0.673, 11.619], [8.884, 2.026, 6.161], [8.414, 7.812, 9.028], [9.402, 3.874, 8.07], [4.685, 5.792, 8.682], [0.396, 0.261, 6.036], [1.82, 3.618, 10.602], [5.045, 3.888, 12.264], [2.661, 4.949, 5.602], [9.754, 5.168, 8.975], [0.123, 4.007, 5.803], [0.473, 6.064, 12.924], [7.412, 0.95, 11.657], [3.671, 2.396, 13.94], [7.591, 7.49, 10.416], [7.172, 8.71, 6.484], [9.671, 6.546, 12.083], [5.777, 2.784, 10.058], [8.358, 9.813, 6.115], [4.127, 9.036, 5.99], [3.829, 6.07, 5.908], [2.122, 2.226, 5.608], [5.228, 7.872, 13.114], [4.948, 1.472, 10.507], [5.762, 9.239, 5.818], [9.567, 8.855, 9.341], [9.248, 4.166, 19.179], [0.651, 3.309, 19.258], [2.26, 4.555, 18.925], [3.842, 9.434, 23.154], [0.34, 5.553, 24.634], [2.089, 1.598, 24.257], [4.018, 8.376, 18.985], [7.337, 4.19, 23.164], [5.532, 5.805, 20.597], [2.09, 6.85, 24.262], [9.08, 5.601, 22.682], [7.342, 7.998, 24.689], [9.078, 0.35, 22.671], [0.34, 7.996, 24.684], [3.674, 9.699, 20.689], [0.339, 4.187, 23.159], [7.362, 9.749, 21.066], [3.954, 7.081, 20.619], [3.099, 9.489, 17.28], [5.592, 8.32, 22.873], [3.512, 1.843, 16.635], [2.089, 5.6, 22.678], [0.494, 4.474, 20.996], [0.196, 8.346, 19.176], [7.337, 2.745, 24.686], [7.339, 9.436, 23.154], [9.086, 3.074, 22.87], [9.131, 5.787, 20.552], [9.089, 8.32, 22.87], [0.338, 9.435, 23.155], [7.334, 0.303, 24.628], [5.825, 7.16, 18.866], [7.37, 8.38, 19.523], [1.307, 10.157, 18.949], [9.085, 1.6, 24.256], [5.588, 3.074, 22.872], [2.111, 0.636, 20.604], [5.591, 5.602, 22.68], [3.797, 1.671, 21.014], [5.679, 9.701, 19.099], [1.824, 0.647, 17.308], [5.374, 4.737, 18.845], [3.841, 0.3, 24.627], [2.091, 3.071, 22.867], [0.34, 2.744, 24.679], [9.155, 0.444, 20.55], [5.587, 0.351, 22.668], [3.84, 7.995, 24.684], [7.27, 4.394, 20.866], [2.09, 8.321, 22.87], [2.117, 7.479, 19.0], [5.591, 6.849, 24.267], [8.6, 1.634, 18.296], [3.931, 3.318, 18.235], [5.587, 1.596, 24.257], [6.953, 6.064, 15.594], [3.857, 4.606, 21.081], [0.331, 0.303, 24.627], [5.408, 0.687, 20.538], [10.452, 0.206, 16.486], [2.218, 5.902, 20.537], [8.986, 9.612, 19.08], [7.328, 6.946, 20.955], [0.267, 9.687, 21.084], [7.336, 5.554, 24.644], [9.088, 6.851, 24.266], [3.836, 2.743, 24.686], [3.84, 4.187, 23.161], [2.087, 0.348, 22.674], [8.922, 7.086, 19.006], [3.839, 5.553, 24.636], [0.335, 6.921, 20.684], [2.3, 7.661, 11.783], [6.617, 8.617, 16.562], [4.097, 7.43, 14.168], [3.164, 3.34, 12.242], [2.072, 7.686, 16.5], [1.697, 8.416, 14.487], [5.021, 0.32, 15.0], [2.493, 10.137, 12.553], [5.431, 2.082, 18.94], [5.455, 5.933, 17.067], [3.922, 7.077, 17.233], [6.159, 10.427, 16.593], [0.245, 1.77, 20.494], [7.377, 3.16, 19.2], [7.924, 7.422, 14.738], [0.321, 8.009, 17.198], [7.764, 0.53, 15.79], [1.93, 6.064, 15.299], [2.381, 1.943, 18.9], [7.447, 1.769, 20.532], [9.336, 1.703, 16.486], [2.335, 6.463, 13.449], [6.569, 8.455, 13.863], [9.74, 8.231, 12.075]]}, "structure_after_r2SCAN": {"cell_angstrom": [10.5, 10.5, 30.0], "elements": "O O Si O O O O Si O O O Si O O O Si O Si Si O O O O O O O Si O Si Si O O O Si O O Si O Si O Si O O O O Si O O Si O Si O O O O Si O O Si O O Si Si O O Si Si O Si Si O O O Hf O Hf O Hf Hf Hf Hf Hf O O O O O Hf O O O O O O O Hf O Hf O Hf O Hf O O Hf O Hf O Hf O O O Hf O O O O Hf O O O O O Hf O Hf Hf O O O Hf O Hf O O O O Hf O Hf O O O O O O O Te Zr O O O O Zr O Te O Te Te O O O O O Te Te O O", "tags": "011101100111100111110100110110010101000001100110000011000111101100001101111222121222221211121211222122211122121111222122121211211211111122222121111111111111111111111111", "positions_angstrom": [[8.967, 6.445, 8.354], [0.353, 2.306, 17.134], [3.741, 1.039, 15.056], [5.129, 6.782, 9.858], [9.405, 0.626, 8.24], [4.292, 4.045, 16.418], [9.49, 5.55, 10.664], [9.169, 3.607, 6.485], [5.308, 5.463, 5.526], [6.884, 4.921, 10.79], [8.37, 6.256, 13.116], [6.387, 6.465, 10.835], [4.603, 8.821, 12.023], [7.286, 8.563, 8.118], [1.901, 3.538, 7.767], [1.573, 9.754, 13.814], [7.883, 0.584, 10.166], [2.06, 4.349, 9.198], [9.293, 10.457, 9.665], [2.952, 9.49, 9.942], [4.008, 9.13, 7.607], [3.658, 4.722, 9.294], [6.119, 5.39, 7.959], [0.86, 5.498, 9.028], [3.463, 1.696, 11.225], [8.21, -0.072, 12.602], [3.455, 10.267, 8.602], [7.378, 2.55, 12.057], [3.078, 8.931, 11.454], [6.698, 5.622, 6.407], [3.082, 10.198, 5.445], [10.256, 0.1, 10.969], [2.336, 0.606, 7.778], [9.679, 9.775, 12.274], [7.866, 4.524, 6.06], [2.252, 0.266, 14.914], [9.377, 0.523, 6.613], [7.292, 7.122, 6.052], [1.704, 3.716, 6.164], [3.676, 7.601, 5.311], [1.979, 0.696, 6.184], [0.047, 10.201, 13.559], [5.82, 6.58, 12.317], [3.804, 6.419, 7.491], [4.608, 0.813, 9.125], [6.263, 3.576, 11.389], [5.777, 0.6, 11.604], [8.884, 2.026, 6.161], [8.414, 7.812, 9.028], [9.402, 3.874, 8.07], [4.685, 5.792, 8.682], [0.396, 0.261, 6.036], [1.881, 3.658, 10.649], [4.876, 3.903, 12.249], [2.661, 4.949, 5.602], [9.754, 5.168, 8.975], [0.123, 4.007, 5.803], [0.447, 5.989, 12.834], [7.356, 0.933, 11.667], [3.875, 2.087, 13.876], [7.594, 7.448, 10.406], [7.172, 8.71, 6.484], [9.633, 6.484, 12.041], [5.706, 2.76, 10.116], [8.358, 9.813, 6.115], [4.127, 9.036, 5.99], [3.829, 6.07, 5.908], [2.122, 2.226, 5.608], [5.179, 7.8, 13.14], [4.9, 1.429, 10.53], [5.762, 9.239, 5.818], [9.54, 8.874, 9.348], [9.061, 3.888, 18.97], [0.472, 3.041, 19.056], [2.056, 4.315, 18.704], [3.66, 9.148, 22.932], [0.159, 5.267, 24.412], [1.907, 1.311, 24.036], [3.844, 8.129, 18.77], [7.156, 3.904, 22.942], [5.358, 5.568, 20.384], [1.909, 6.564, 24.04], [8.898, 5.314, 22.461], [7.16, 7.712, 24.467], [8.896, 0.063, 22.449], [0.158, 7.71, 24.463], [3.495, 9.433, 20.487], [0.158, 3.901, 22.938], [7.185, 9.466, 20.824], [3.761, 6.821, 20.397], [2.9, 9.215, 17.084], [5.411, 8.034, 22.652], [3.448, 1.578, 16.567], [1.907, 5.313, 22.457], [0.317, 4.198, 20.781], [0.015, 8.078, 18.933], [7.156, 2.459, 24.465], [7.158, 9.15, 22.933], [8.905, 2.788, 22.649], [8.934, 5.538, 20.324], [8.907, 8.034, 22.649], [0.157, 9.149, 22.934], [7.152, 0.017, 24.407], [5.636, 6.921, 18.646], [7.196, 8.148, 19.208], [1.148, 9.891, 18.745], [8.904, 1.313, 24.035], [5.406, 2.787, 22.651], [1.935, 0.364, 20.408], [5.409, 5.316, 22.459], [3.618, 1.392, 20.838], [5.461, 9.492, 18.875], [1.684, 0.414, 17.142], [5.178, 4.511, 18.646], [3.66, 0.014, 24.406], [1.91, 2.784, 22.646], [0.158, 2.457, 24.458], [8.994, 0.143, 20.372], [5.405, 0.064, 22.447], [3.658, 7.708, 24.463], [7.074, 4.108, 20.629], [1.908, 8.034, 22.648], [1.931, 7.206, 18.75], [5.41, 6.563, 24.045], [8.377, 1.456, 17.824], [3.75, 3.087, 18.101], [5.406, 1.31, 24.036], [6.854, 5.931, 15.485], [3.675, 4.33, 20.846], [0.15, 0.016, 24.405], [5.232, 0.437, 20.338], [10.357, 0.002, 16.278], [2.034, 5.637, 20.315], [8.83, 9.392, 18.842], [7.158, 6.691, 20.687], [0.099, 9.394, 20.868], [7.155, 5.267, 24.423], [8.907, 6.564, 24.045], [3.655, 2.456, 24.465], [3.658, 3.9, 22.94], [1.905, 0.061, 22.453], [8.751, 6.833, 18.766], [3.658, 5.266, 24.414], [0.148, 6.648, 20.447], [2.334, 7.514, 11.663], [6.818, 8.539, 16.704], [4.024, 7.238, 14.105], [3.08, 3.153, 12.336], [1.914, 7.43, 16.341], [1.627, 8.239, 14.344], [4.988, -0.028, 15.068], [2.363, 10.0, 12.446], [5.269, 1.886, 18.812], [5.275, 5.65, 16.867], [3.774, 6.828, 17.032], [6.319, 10.34, 16.522], [0.044, 1.485, 20.262], [7.221, 2.912, 18.937], [7.887, 7.283, 14.738], [0.12, 7.73, 16.963], [7.757, 0.319, 15.407], [1.873, 5.835, 15.09], [2.202, 1.708, 18.749], [7.36, 1.499, 20.223], [9.287, 1.523, 16.121], [2.32, 6.281, 13.288], [6.489, 8.344, 13.977], [9.705, 8.167, 12.026]]}, "run_times": ["melt and quench of 2 cells with the learned potential PET-MAD, 64 runs (168 atoms): 2,189 to 7,628 s each on 4 vCPUs (AMD EPYC, Intel Xeon).", "r²SCAN relaxation, 128 runs (168 atoms): 124 to 956 s each on 16 vCPUs (AMD EPYC, Intel Xeon).", "HSE06 single point, 3 runs (168 atoms): 392 to 545 s each on 16 vCPUs (AMD EPYC)."]}